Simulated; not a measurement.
{"formula": "MnIr4Al3", "space_group": "I4/mmm", "property": "relaxed structure and formation energy", "method": {"name": "r²SCAN", "program": "our DFT code", "known_error": "On magnetic metals in our tests, it missed measured formation enthalpies by 0.08 eV per atom and volumes by 2% on average. Its competing phases and elements may have used any of our builds. Put on one zero, their energies agreed within 0.13 meV per atom in nine of ten, but about one magnetic run in fifty ended in another state."}, "notes": ["A learned potential took the relaxation's first steps, and DFT finished it. No distortion of lower symmetry was looked for, except any that an order of spins or orbitals brings, so the crystal may be unstable against one.", "The values with spin–orbit coupling rest on a further run, with no atom moved and the spins started along c. All the others leave it out. In our tests on six compounds, our DFT code and VASP differed by 0.01 eV per atom on average in the coupling's effect on the formation energy.", "The hull is built from a list of measured and predicted phases of these elements, in the same method. Most of those were relaxed by a learned potential and then loosely by DFT, which in a few left the potential's cell as it was.", "In our tests the cohesive energies of 22 transition metals missed by 0.4 eV per atom on average, and a compound carries its elements' errors in proportion.", "The states at the Fermi level are averaged over about 0.1 eV.", "A label such as Al1 counts that element's sites, in the structure's order.", "The formation energy is relative to antiferromagnetic δ-Mn (lower in r²SCAN than its usual form), fcc Ir and fcc Al.", "Our list of phases has no other structure of this formula, so none was compared.", "A non-collinear magnetic order, of which none was calculated, may be lower.", "r²SCAN can give a metal moments that are too large, or that the real one lacks, and can choose the wrong order."], "caution": "Some of these results are doubtful; see the notes after them.", "structure": {"cell": {"a": 4.243, "c": 12.065}, "sites": [["Mn", "2a", 0, 0, 0], ["Ir", "8g", 0, 0.5, 0.1272], ["Al", "2b", 0, 0, 0.5], ["Al", "4e", 0, 0, 0.2487]], "relaxed_in": "r²SCAN", "before_relaxation": {"source": "a guess, made by putting other elements into another crystal's structure, and relaxing or resizing it with learned potentials", "space_group": "I4/mmm", "cell": {"a": 4.248, "c": 12.046}, "sites": [["Mn", "2a", 0, 0, 0], ["Ir", "8g", 0, 0.5, 0.1272], ["Al", "2b", 0, 0, 0.5], ["Al", "4e", 0, 0, 0.2488]]}}, "values": {"formation_energy_eV_per_atom": -0.91, "energy_above_hull_meV_per_atom": 3, "cohesive_energy_eV_per_atom": 6.22, "band_gap_eV": 0.0, "states_at_fermi_level_per_eV_per_atom": 0.16, "unenhanced_sommerfeld_coefficient_mJ_per_K2_per_mol_of_atoms": 0.37, "density_g_per_cm3": 13.83, "volume_Å3_per_atom": 13.58, "magnetic_order": "antiferromagnetic", "kind_of_order_is_decided_in_this_method": false, "net_moment_μB_per_formula_unit": 0.0, "formation_energy_with_spin_orbit_eV_per_atom": -0.884, "band_gap_with_spin_orbit_eV": 0.0, "states_at_fermi_level_with_spin_orbit_per_eV_per_atom": 0.17, "dimensions_of_bonding": 3, "is_polar": false, "nearest_neighbours_Å": {"Ir–Al": 2.58, "Mn–Ir": 2.62}, "neighbours": {"Mn": "8 Ir at 2.62 Å and 6 Al at 3.00 Å", "Ir": "6 Al (2 at 2.58, 2 at 2.60 and 2 at 2.62 Å), 2 Mn at 2.62 Å and 6 Ir (1 at 2.96, 4 at 3.00 and 1 at 3.07 Å)", "Al1": "8 Ir at 2.62 Å, 4 Mn at 3.00 Å and 2 Al at 3.03 Å", "Al2": "8 Ir (4 at 2.58 and 4 at 2.60 Å), 5 Al (4 at 3.00 and 1 at 3.03 Å) and 1 Mn at 3.00 Å"}, "lowest_mixture_of_other_formulas": [{"formula": "MnIr6Al5", "space_group": "Cmmm", "share_of_atoms": 0.5, "formation_energy_eV_per_atom": -0.962, "structure_is_from": "Alexandria"}, {"formula": "MnIr3Al2", "space_group": "P-3m1", "share_of_atoms": 0.5, "formation_energy_eV_per_atom": -0.866, "structure_is_by_analogy": true}], "energy_above_that_mixture_meV_per_atom": 3}, "notes_on_the_results": {"notes": ["The relaxed crystal is itself among the listed phases, one built by analogy with a form of TiIr₄Al₃.", "The magnetic order is undecided, since the lowest states are too close to rank with confidence.", "In its magnetic order, a distortion shifts atoms by up to 0.01 Å, which is averaged out in the structure that is given.", "Its electrons could fill whole bands, but these overlap the next by at least 1.12 eV."]}, "run_times": {"relaxation_and_ground_state": ["The learned potential PET-OMat, first guess at the structure, which DFT may not use (8 atoms): 7 s on 4 vCPUs (Intel Xeon).", "Our DFT code, r²SCAN single point, 6 runs (spin-polarised): from 8 s (8 atoms, 100 k-points) to 23 s (8 atoms, 1,024 k-points) on 4 vCPUs (AMD EPYC), summing to 81 s.", "Our DFT code, r²SCAN single point, 6 runs (spin-polarised): from 8 s (16 atoms, 144 k-points, light settings) to 73 s (32 atoms, 256 k-points) on 16 vCPUs (AMD EPYC), summing to 3.1 min.", "Our DFT code, r²SCAN relaxation, 3 runs (spin-polarised): from 10 s (8 atoms, 400 k-points, 5 steps) to 89 s (32 atoms, 108 k-points, 4 steps) on 16 vCPUs, summing to 1.9 min.", "Our DFT code, r²SCAN single point with band energies (32 atoms, 256 k-points, bands at 138 k-points, spin-polarised): 1.9 min on 16 vCPUs (AMD EPYC).", "Our DFT code, r²SCAN single point with density of states (32 atoms, 54 k-points, 432-point k-mesh for the density of states, spin-polarised): 85 s on 16 vCPUs (AMD EPYC).", "Our DFT code, r²SCAN+SOC single point with density of states (32 atoms, 54 k-points, 432-point k-mesh for the density of states): 3.1 min on 16 vCPUs (AMD EPYC).", "Together these used 3.1 vCPU-hours."]}}